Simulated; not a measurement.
{"formula": "KAuPaTe3", "space_group": "Cmcm", "property": "band gap", "method": {"name": "HSE06, without phonons or spin–orbit coupling", "program": "dft", "known_error": "We have no test on such magnets, and in our tests on four magnetic dioxides of actinides HSE06 missed the measured gap by 0.3 eV on average."}, "notes": ["Whether the gap is direct is judged in the zone of the magnetic cell, which is twice as large as the crystal's primitive cell and folds its bands.", "Spin–orbit coupling, which is left out, splits a partly filled f shell, and may change this gap markedly.", "The remaining notes are on the crystal's structure and ground state.", "Few compounds of Pa have been made, so a missing competing phase is likelier than usual.", "A partly filled 5f shell has several states in r²SCAN, and a calculation can end in one that is up to 0.1 eV per atom above the lowest, with another gap and another ranking of the magnetic orders.", "r²SCAN+rVV10 can choose the wrong magnetic order, or give one to a crystal that really has none."], "caution": "The crystal's structure or ground state is in some doubt; see the notes after the results.", "values": {"band_gap_eV": 1.62, "gap_type": "indirect", "least_direct_gap_eV": 1.66, "band_gap_with_spin_orbit_eV": null}, "structure": {"cell": {"a": 4.411, "b": 15.417, "c": 11.431}, "sites": [["K", "4c", 0, 0.2431, 0.25], ["Au", "4c", 0, 0.5348, 0.25], ["Pa", "4a", 0, 0, 0], ["Te", "4c", 0, 0.9224, 0.25], ["Te", "8f", 0, 0.3633, 0.5526]], "relaxed_in": "r²SCAN+rVV10", "starting_structure": "a calculated one from the Alexandria database"}, "ground_state": {"method": "r²SCAN+rVV10", "program": "dft", "energy_above_hull_meV_per_atom": 0, "band_gap_eV": 0.76, "band_gap_with_spin_orbit_eV": 0.6, "magnetic_order": "antiferromagnetic"}, "notes_on_the_results": {"notes": ["HSE06 with spin–orbit coupling isn't set up here for magnets. The change that the coupling makes in r²SCAN+rVV10 would leave a gap of 1.46 eV, but what it does to this partly filled shell there needn't hold in HSE06.", "The remaining notes are on the crystal's structure and ground state.", "The ground state's moments on protactinium are the spins alone, without the orbital moments that spin–orbit coupling brings. The real moments on protactinium, and their order, may be quite different, or they may vanish.", "The ground state's band edges weren't searched for again with spin–orbit coupling, so its gap with that may be too wide."]}, "run_times": {"this_property": ["HSE06 single point with band energies, with its SCF unconverged (24 atoms, 12 k-points, bands at 8 k-points, spin-polarised): 4.3 min on 32 vCPUs (Intel Xeon).", "HSE06 single point with band energies, 2 runs (24 atoms, 12 k-points, bands at 8 k-points, spin-polarised): 11 to 67 min each on 32 vCPUs.", "PBEsol+U single point, 2 runs (24 atoms, 4 k-points, spin-polarised): 37 s to 12 min each on 4 vCPUs (Intel Xeon).", "PBEsol+U search for the lowest filling of the orbitals (24 atoms, 4 k-points, spin-polarised, light settings): 13 min on 4 vCPUs (Intel Xeon).", "Together these used 45 vCPU-hours."]}}